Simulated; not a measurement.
{"formula": "Ba2Cu(PO4)2", "space_group": "C2/m", "property": "surface energy and band edges", "of": {"face": "(2 0 -1)", "termination": "Ba, with O at 0.70 Å beneath it as cut"}, "method": {"name": "r²SCAN on a slab, with HSE06 for the band edges that are marked so", "program": "dft", "known_error": "Magnets with a gap are untested, and on ten faces of other crystals ionisation energies were on average 0.8 eV too low in r²SCAN and 0.4 eV off in HSE06, and up to 1.7 and 1.1 too low."}, "notes": ["The slab was started in the crystal's magnetic order, and no other was tried at the face.", "The band edges are the crystal's own, and leave out the face's states in the gap.", "The moments are sizes, for each element's outermost atoms, however deep those lie. Each is within a sphere whose radius is about 0.4 of its atom's shortest bond, so a change in that bond at the face changes the value by that alone.", "The cut breaks 14.8 Ba–O (2.63 to 2.92 Å) bonds per nm², for the two new faces together.", "The slab's atoms weren't shaken in DFT, so any distortion that orders the orbitals at the face may have been missed. In our tests with a U on six faces whose ions have a choice of orbitals, shaking lowered two surface energies, by 12 and 23%.", "The slab is bare and stoichiometric. A learned potential (PET-OMat) chose its cut and starting positions, from which r²SCAN relaxed it, with its middle held. A reconstruction may have been missed.", "The remaining notes are on the crystal's structure and ground state.", "r²SCAN can choose the wrong magnetic order, or give one to a crystal that really has none."], "caution": "The crystal's structure or ground state is in some doubt; see the notes after the results.", "values": {"surface_energy_J_per_m2": 0.55, "ionisation_energy_eV": 4.61, "electron_affinity_eV": 2.73, "ionisation_energy_hse06_eV": 5.7, "electron_affinity_hse06_eV": 1.55, "gap_at_face_eV": 1.75, "filled_surface_states_above_valence_top_eV": 0.13, "tensile_surface_stress_averaged_over_directions_N_per_m": -0.2, "outer_atoms_move_out_from_slab_middle_A": {"Ba": -0.29}, "moment_within_spheres_of_topmost_atoms_μB": {"Cu": 0.69}, "their_moment_within_spheres_in_the_crystal_μB": {"Cu": 0.68}}, "structure": {"cell": {"a": 12.198, "b": 5.144, "c": 6.894, "beta": 105.61}, "sites": [["Ba", "4i", 0.3261, 0, 0.2854], ["Cu", "2a", 0, 0, 0], ["P", "4i", 0.3673, 0, 0.7987], ["O", "4i", 0.2455, 0, 0.6585], ["O", "4i", 0.4539, 0, 0.6768], ["O", "8j", 0.1215, 0.256, 0.0624]], "relaxed_in": "r²SCAN", "starting_structure": "a calculated one from the Materials Project", "slab": {"atoms": 78, "thickness_A": 15.4, "surface_cell": {"a": 8.29, "b": 10.29, "gamma": 108.1}}}, "ground_state": {"method": "r²SCAN", "program": "dft", "energy_above_hull_meV_per_atom": 0, "magnetic_order": "antiferromagnetic"}, "notes_on_the_results": {"notes": ["The remaining notes are on the crystal's structure and ground state.", "Without a U, the gap in r²SCAN of a compound with moments on an open d shell can be several times too narrow."]}, "run_times": {"this_property": ["The learned potential PET-OMat, first guess at the structure, which DFT may not use (26 atoms): 12 s on 4 vCPUs (AMD EPYC).", "The learned potential PET-OMat, screening and relaxations of candidate slabs, 4 runs: from 2.3 min (at most 96 atoms, 1 face) to 9.2 min (at most 96 atoms, 11 faces) on 16 vCPUs, summing to 19 min.", "r²SCAN relaxation in a fixed cell, 6 runs (spin-polarised, cell with vacuum): from 46 s (52 atoms, 4 k-points, 5 steps) to 2.3 min (78 atoms, 6 k-points, 9 steps) on 16 vCPUs (AMD EPYC), summing to 7.4 min.", "r²SCAN single point, 12 runs (spin-polarised): from 10 s (26 atoms, 30 k-points) to 91 s (78 atoms, 12 k-points, cell with vacuum) on 16 vCPUs (AMD EPYC), summing to 8.1 min.", "r²SCAN single point with band energies, 4 runs (spin-polarised): from 10 s (26 atoms, 18 k-points, bands at 1 k-point) to 3.9 min (78 atoms, 12 k-points, bands at 17 k-points, cell with vacuum) on 16 vCPUs (AMD EPYC), summing to 9.4 min.", "HSE06 single point with band energies (26 atoms, 18 k-points, bands at 5 k-points, spin-polarised): 72 s on 16 vCPUs (AMD EPYC).", "HSE06 single point, 3 runs (52 atoms, 4 k-points, spin-polarised, cell with vacuum): 46 to 65 min each on 16 vCPUs (AMD EPYC), summing to 2.8 h.", "Together these used 57 vCPU-hours.", "These runs were for 3 cuts of its faces together."]}}